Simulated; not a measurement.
{"formula": "Pt2PdSn", "space_group": "P4/mmm", "property": "plasma frequency and Fermi velocity", "method": {"name": "r²SCAN", "program": "The DFT code and BoltzTraP2 26.3.1", "known_error": "In our tests on 28 metals, its plasma frequencies missed the measured ones by 13% in the median and were mostly too high, most of all in the magnets Fe and FeSn, at 1.7 and 2.6 times the measured."}, "notes": ["BoltzTraP2 interpolated the bands from 292 irreducible k-points. The sums over the Fermi surface are at 300 K, without spin–orbit coupling. The plasma frequency is Drude's, unscreened. All electrons are taken to have one mean free path λ, which isn't calculated. Correlations that make electrons heavier are left out."], "values": {"plasma_frequency_eV": 2.31, "rms_fermi_velocity_1e5_m_per_s": 4.29, "resistivity_times_mean_free_path_1e-16_ohm_m2": 41.3, "lowest_plasma_frequency_eV": 2.05, "highest_plasma_frequency_eV": 2.43, "resistivity_times_mean_free_path_along_best_axis_1e-16_ohm_m2": 36.7, "resistivity_times_mean_free_path_along_worst_axis_1e-16_ohm_m2": 55.0}, "structure": {"cell": {"a": 4.014, "c": 4.016}, "sites": [["Pt", "2e", 0, 0.5, 0.5], ["Pd", "1a", 0, 0, 0], ["Sn", "1c", 0.5, 0.5, 0]], "relaxed_in": "r²SCAN", "starting_structure": "a calculated one from the Alexandria database"}, "ground_state": {"method": "r²SCAN", "program": "dft", "energy_above_hull_meV_per_atom": 0, "magnetic_order": "none"}, "notes_on_the_results": {"notes": ["The plasma frequency is 2.43 eV in the ab plane and 2.05 along c, with a root mean square of 2.31. On their own k-mesh, these sums have 0.18 states per eV and atom at the Fermi level.", "The resistivity times λ is 36.7 × 10⁻¹⁶ Ω m² in the ab plane and 55.0 along c, with a harmonic mean of 41.3."]}, "run_times": {"this_property": ["r²SCAN single point with band energies, 3 runs (4 atoms, 686 k-points): from 10 s (bands at 115 k-points) to 17 s (bands at 320 k-points) on 4 vCPUs (AMD EPYC), summing to 39 s.", "BoltzTraP2, band interpolation and Boltzmann transport, 2 runs (4 atoms, 4 bands): 5 s (115 irreducible k-points) and 7 s (292 irreducible k-points) on 4 vCPUs (AMD EPYC).", "Together these used 3.4 vCPU-minutes."]}}